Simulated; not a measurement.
{"formula": "GaNbO4", "space_group": "C2/m", "property": "spontaneous polarisation and its reversal", "method": {"name": "the symmetry of the structure as r²SCAN relaxed it, within 0.03 Å", "program": "dft", "known_error": "A shallow polar well can be lost in this method, as that of SbSI, a real ferroelectric, was in our tests."}, "notes": ["The remaining notes are on the crystal's structure and ground state.", "In a wide-gap oxide of Ti, V, Nb, Ta, Mo or W, the gap in r²SCAN is typically 0 to 15% below the measured edge of absorption, by our tests."], "values": {"spontaneous_polarisation_μC_per_cm2": 0}, "structure": {"cell": {"a": 12.491, "b": 3.795, "c": 6.622, "beta": 107.9}, "sites": [["Ga", "4i", 0.1976, 0, 0.316], ["Nb", "4i", 0.1035, 0, 0.7323], ["O", "4i", 0.0543, 0, 0.3649], ["O", "4i", 0.1379, 0, 0.0162], ["O", "4i", 0.259, 0, 0.6454], ["O", "4i", 0.3621, 0, 0.2979]], "relaxed_in": "r²SCAN", "starting_structure": "a measured one from the Crystallography Open Database"}, "ground_state": {"method": "r²SCAN", "program": "dft", "energy_above_hull_meV_per_atom": 0, "magnetic_order": "none"}, "notes_on_the_results": {"notes": ["The polar starting structure relaxes into one that isn't polar, and so has nothing to reverse.", "The remaining notes are on the crystal's structure and ground state.", "The crystal's relaxation began in space group C2 with 12 atoms in the primitive cell, and ended within 0.03 Å of the higher symmetry of space group C2/m."]}}